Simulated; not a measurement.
{"formula": "CaAu7Zn5", "space_group": "Imm2", "property": "orbital make-up of the electronic states", "method": {"name": "r²SCAN, with Löwdin's projections of the states", "program": "our DFT code", "known_error": "In our tests on 61 crystals, our DFT code and VASP agreed within 0.05 eV on a centre and 1 point on a share nine times in ten, but another choice of orbitals often changes a share by 10 to 60% of itself, and typically moves a centre by 0.1 eV, or by 0.3 for an early metal's d and 0.7 for a metal's p."}, "notes": ["Our DFT code projects the states on free atoms' orbitals, made orthogonal by Löwdin's method, and our own script averages over energy, so counts and shares are approximate.", "A shell's centre is the mean energy of the middle 80% of its filled states, over all its element's atoms, and its marks are the means around their 10% and 90% points. Its count includes its share of the bonds, so a formally empty shell has one too.", "In our tests against measurement (in arXiv:1505.05245 and arXiv:2007.11150), r²SCAN put the d states of Zn and Cd 1.6 to 3.2 eV too high.", "Energies are from the Fermi level, and states are counted down to −12 eV, or −17 for Zn 3d. A shell may have gaps between its marks, so its centre is a mean and needn't be a level. Weight in a distant band can pull a mark far out, and the centre too.", "Densities of states are of both spins, and are converged to about 5%, except beside narrow peaks and in dips. Those at the Fermi level are averaged over about 0.1 eV, so beside a steep edge they take in its tail.", "The empty d shell of Ca is projected on for the shares, and not for the counts.", "The d shell of Ca is wide enough to take in part of the neighbours' states, so its weight at the Fermi level can be too high.", "These states are calculated without spin–orbit coupling, which would split Au 5d."], "caution": "Some of these results are doubtful; see the notes after them.", "structure": {"cell": {"a": 5.286, "b": 9.243, "c": 9.085}, "sites": [["Ca", "2a", 0, 0, 0], ["Au", "2a", 0, 0, 0.3335], ["Au", "2a", 0, 0, 0.6586], ["Au", "2b", 0, 0.5, 0.2819], ["Au", "4d", 0, 0.3025, 0.5198], ["Au", "4d", 0, 0.3401, 0.0027], ["Zn", "2b", 0, 0.5, 0.7396], ["Zn", "8e", 0.248, 0.2501, 0.2627]], "relaxed_in": "r²SCAN", "starting_structure": "a calculated one from the Alexandria database"}, "values": {"filled_shells": {"Au 5d": {"electrons_per_atom": 9.8, "centre_eV": -4.77, "lower_mark_eV": -6.5, "upper_mark_eV": -3.3}, "Zn 3d": {"electrons_per_atom": 10.0, "centre_eV": -7.82, "lower_mark_eV": -8.3, "upper_mark_eV": -6.9}}, "states_at_the_fermi_level_per_eV_per_atom": 0.29, "mean_states_per_eV_per_atom_in_ranges_from_the_fermi_level": {"−1.5 to 0 eV": 0.27, "−0.3 to 0 eV": 0.29, "0 to 0.3 eV": 0.29, "0 to 1.5 eV": 0.29}, "shares_at_the_fermi_level_percent": {"Au 5d": 11, "Ca 3d": 8, "Zn 3d": 1, "the rest": 80}, "states_at_the_fermi_level_per_eV_per_atom_of_its_element": {"Ca 3d": 0.29, "Au 5d": 0.059, "Zn 3d": 0.007}}, "ground_state": {"method": "r²SCAN", "program": "our DFT code", "energy_above_hull_meV_per_atom": 11, "magnetic_order": "none"}, "notes_on_the_results": {"notes": ["Within 1.5 eV of the Fermi level the density of states, per eV and atom and averaged over about 0.1 eV, is highest (0.33) at +1.05 eV. Within 1.5 eV of the Fermi level it is lowest (0.23) at −0.50 eV.", "The rest of the states lies in shells that aren't named, such as most elements' outer s, or in no orbital, as between the atoms. At the Fermi level it is so large that the named shells are a poor description. Most metals' empty p shells aren't projected on, so their neighbours' counts and shares take in part of that weight."]}, "run_times": {"this_property": ["Our DFT code, r²SCAN single point with density of states, 2 runs (13 atoms, 8×8×8 k-mesh, 14×14×14 k-mesh for the density of states): 2.0 to 2.1 min each on 16 vCPUs (AMD EPYC).", "Of these, the runs added for the analysis of the shells (methods run: r²SCAN) used 34 vCPU-minutes.", "Of these, the runs added for the analysis of the Fermi level (methods run: r²SCAN) used 33 vCPU-minutes.", "A calculation may also rest on runs that weren't added for it."]}}